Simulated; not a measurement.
{"step": "SiFCH3* → CH3* + SiF*", "face": "Ti₅Si₃(0001)", "about": "Part of a network of reactions for the thermal atomic layer deposition of Ti5Si3 on itself. The slab was cut from the crystal at rev-vdW-DF2's lattice (a = 7.444, c = 5.105 Å), and is 7.7 Å thick, with its lowest 53% of atoms held and Si and Ti outermost. In rev-vdW-DF2 it had the lowest surface energy of 13 endings of 3 low-index faces that aren't polar, each in its smallest cell, at chemical potentials midway between those of the film's equilibria with its two neighbouring solids. It's a magnet in rev-vdW-DF2, with up to 0.3 μB on an atom, and the learned potentials that proposed its structures take no spin. In rev-vdW-DF2's tests of this slab with Cl, CO and an adatom, a finer k-mesh than the energies' moved an energy of adsorption by up to 0.005 eV (0.2%), and more held layers by 0.08 eV (3.8%), where the percentages are of those energies' mean size. The moments lie in the slab's held underside, and the calculated crystal has none. They vary by a few μB a cell with the method and the k-mesh, at little cost in energy. r²SCAN+rVV10 would make the clean slab a stronger magnet, and 10 meV an atom lower than without spin, but that state isn't used.", "method": "Plane-wave PAW DFT in our DFT code. rev-vdW-DF2 made the structures and vibrations, from starts that learned potentials proposed, and r²SCAN+rVV10, optB88-vdW and RPBE are single points on those structures. optB88-vdW is close kin to rev-vdW-DF2, so their agreement shows little, and RPBE has no dispersion, so it binds large fragments too weakly. A star marks what is adsorbed. Each fragment is alone in its cell on a clean face, where a film that grows is crowded and rough. Energies are electronic, with no zero-point energy unless they say so. The slab is Ti54Si36, with its lowest 48 atoms held, in a cell of 1.44 nm² by 25 Å, with a dipole correction. Its k-mesh is 2×2 shifted for structures and 3×3 shifted for energies, which are extrapolated from a Gaussian smearing of 0.2 eV. Each energy had a search for lower electronic states. rev-vdW-DF2's also tested for a magnet, and the other methods have spin only where it found one. Wavenumbers are with the slab held still, so by the reduced mass the stretch of a bond to one of its atoms is too low, by up to about half where that atom is much the lighter. Reactants and products are each at their lowest found, and apart, from runs that aren't among those timed here. Atoms count as bonded within 1.22 times the sum of their covalent radii plus 0.1 Å, and hollows of different stacking aren't told apart.", "search": "The learned potential PET-MAD began 18 scans and 40 guesses with the bonds half made, and refined the lowest, which it also tried at 24 other places. Another learned potential climbed from 32 copies of the lowest tops. DFT tried 3 of the lowest paths, and a lower one may exist. Moves between sites and conformers are taken to be faster than the step. One calculator jumped between all these structures, which is the likely cause of any warning on its trajectory's energy.", "known_errors": ["Against 15 barriers of small molecules on Ru, Rh, Ir and NiAl, derived from measurements (three are those of functionals that match molecular beams, one of them RPBE), the mean absolute error was 0.41 eV (46% of the mean size) in rev-vdW-DF2, 0.50 (55%) in r²SCAN+rVV10, 0.35 (39%) in optB88-vdW and 0.16 (18%) in RPBE. On average rev-vdW-DF2 put the 7 from the gas 0.56 eV (77%) too low, the 5 splittings on the surface 0.29 eV (31%) too low and the 3 recombinations 0.28 eV (22%) too high. In rev-vdW-DF2, 29 differences between them of over 0.2 eV (0.87 on average) were 58% off, and 86% had the right sign. So rev-vdW-DF2 missed our pass mark (0.2 eV and 25%, with differences under 50% off and 85% right in sign). RPBE met it. Trends between faces are barely tested. No measured case had a halogen, a precursor or a large ligand, or was on Mo or a silicide.", "A random 162 steps were searched again on PET-MAD alone, about three times as hard and from another seed. In rev-vdW-DF2 its top was over 0.1 eV lower (about 14% of a typical barrier) in 24, and that much higher in 11. Only 10 of the lower ones were converged saddles that lead to the products, and those were at most 0.5 eV lower.", "As a test of the program alone, VASP made r²SCAN+rVV10 single points on the same structures for 1099 steps of smaller fragments without spin. Its barriers differed from our DFT code's by a mean 0.004 eV (0.6% of their mean size), and by at most 0.03."], "outcome": "The top is a saddle that was converged on DFT's forces, with a negative curvature along its mode. DFT relaxations from its two sides gave the structures before and after it. Those could stop at 0.05 eV/Å, so either may be a shelf and no true minimum.", "top_above_the_reactants_eV": {"rev-vdW-DF2": 1.45, "r²SCAN+rVV10": 1.6, "optB88-vdW": 1.43, "RPBE": 1.49, "range": "0.17 eV, 11% of their mean size (0.17 eV without RPBE)"}, "reaction_energy_eV": {"rev-vdW-DF2": -0.24, "r²SCAN+rVV10": -0.23, "optB88-vdW": -0.17, "RPBE": -0.14, "range": "0.10 eV, 51% of their mean size (0.07 eV without RPBE)", "signs": "agree"}, "rates": {"about": "By transition-state theory, at kT/h over the highest in free energy of the top and the two sides, with no tunnelling, diffusion or count of equivalent paths. Where two fragments meet, a constant is per site, and is to be multiplied by both coverages. The adsorbate's atoms vibrate harmonically on a rigid slab, with imaginary modes and those under 50 cm⁻¹ raised to that, which understates the entropy of what is loosely bound.", "°C": [200, 300, 400], "forward": {"rev-vdW-DF2_zero_point_change_to_the_top_eV": -0.09, "rev-vdW-DF2_prefactor_over_the_top_at_300_°C_per_s": "5.9e+13", "log10_rate_constant_per_s": {"rev-vdW-DF2": [-0.8, 1.8, 3.7], "r²SCAN+rVV10": [-2.5, 0.5, 2.5], "optB88-vdW": [-0.6, 2.0, 3.8], "RPBE": [-1.3, 1.5, 3.4], "range": [1.9, 1.5, 1.3], "range_without_RPBE": [1.9, 1.5, 1.3]}}, "backward": {"rev-vdW-DF2_zero_point_change_to_the_top_eV": -0.06, "rev-vdW-DF2_prefactor_over_the_top_at_300_°C_per_s": "4.8e+13", "log10_rate_constant_per_s": {"rev-vdW-DF2": [-3.8, -0.6, 1.6], "r²SCAN+rVV10": [-5.3, -1.9, 0.5], "optB88-vdW": [-2.8, 0.1, 2.2], "RPBE": [-3.1, -0.1, 2.0], "range": [2.5, 2.0, 1.7], "range_without_RPBE": [2.5, 2.0, 1.7]}}}, "in_rev-vdW-DF2": {"apart": {"SiFCH3*": "C to 1 Ti; H to 1 Ti; Si to 3 Ti; F to 1 Ti", "CH3*": "C to 3 Ti", "SiF*": "Si to 1 Si and 3 Ti"}, "along_the_path": {"before": {"eV_against_the_top_on_the_structures_mesh": -1.45, "parting_C1–Si5_Å": 1.91, "bonded": "C to 1 Ti; H to 1 Ti; Si to 3 Ti; F to 1 Ti"}, "top": {"eV_against_the_top_on_the_structures_mesh": 0.0, "parting_C1–Si5_Å": 3.6, "bonded": "C to 1 Ti; Si to 1 Si and 3 Ti; F to 1 Ti"}, "after": {"eV_against_the_top_on_the_structures_mesh": -0.16, "parting_C1–Si5_Å": 3.7, "bonded": "C to 1 Si and 1 Ti; H to 1 Ti; Si to 3 Ti; F to 1 Ti"}}, "at_the_top": {"bonds_to_the_slab_Å": {"C1–Ti(s)": [2.12], "Si5–Ti(s)": [2.4, 2.6, 3.13], "Si5–Si(s)": [2.73], "F6–Ti(s)": [2.2]}, "own_bonds_Å": {"C1–H2": 1.1, "C1–H3": 1.1, "C1–H4": 1.12, "Si5–F6": 1.72}, "bader_charge_e": -1.12, "bader_charges_e": {"C1": -0.46, "H2": 0.02, "H3": 0.01, "H4": -0.02, "Si5": 0.19, "F6": -0.86}, "work_function_eV": {"clean": 4.54, "with_it": 4.58}, "d_band_centre_of_the_bonded_atoms_when_clean_eV": 0.95, "moment_of_the_cell_μB": {"clean": 2.07, "with_it": 0.4}, "largest_move_of_a_slab_atom_Å": 0.31, "wavenumbers_cm-1": "55i 91 100 144 147 153 231 244 275 413 529 635 1079 1321 1367 2780 2953 3040", "structure_Å": "C1 0.00 0.00 2.04; H2 0.97 0.16 2.52; H3 -0.73 0.73 2.44; H4 -0.32 -1.04 2.30; Si5 -3.20 -1.61 1.72; F6 -2.49 -3.14 2.08; Ti(s) -0.79 -0.42 0.11; Ti(s) -2.37 -3.26 -0.12; Ti(s) -3.98 -0.42 -0.22; Si(s) -4.93 -2.79 -0.04"}}, "doubts": ["Some of these results are doubtful; see the notes after them."], "notes_on_the_results": {"doubts": ["SiFCH3* has no spin in r²SCAN+rVV10, which would make the slab a stronger magnet. Its energy includes rev-vdW-DF2's change with spin less the clean slab's, of -0.01 eV.", "SiFCH3* had the program's warning on its electronic state: unconfirmed state.", "CH3* has no spin in r²SCAN+rVV10, which would make the slab a stronger magnet. Its energy includes rev-vdW-DF2's change with spin less the clean slab's, of -0.03 eV.", "CH3* had the program's warning on its electronic state: unconfirmed state.", "SiF* has no spin in r²SCAN+rVV10, which would make the slab a stronger magnet. Its energy includes rev-vdW-DF2's change with spin less the clean slab's, of -0.02 eV.", "SiF* had the program's warning on its electronic state: unconfirmed state.", "The top has no spin in r²SCAN+rVV10, which would make the slab a stronger magnet. Its energy includes rev-vdW-DF2's change with spin less the clean slab's, of -0.01 eV.", "The top had the program's warning on its electronic state: unconfirmed state."]}, "run_times": ["a search for a fragment's poses with the learned potential PET-MAD (96 atoms): 752 s on 16 vCPUs (AMD EPYC).", "a search for a step's saddles with the learned potential PET-MAD (96 atoms): 2,439 s on 16 vCPUs (AMD EPYC).", "rev-vdW-DF2 search for a saddle and its ends in our DFT code, with the learned potential PET-MAD choosing the steps, 2 runs (96 atoms): 3,157 to 8,160 s each on 16 vCPUs (AMD EPYC).", "rev-vdW-DF2 relaxation of a slab in our DFT code (90 atoms): 360 s on 16 vCPUs (AMD EPYC).", "rev-vdW-DF2 single point on a slab in our DFT code, with a search for lower electronic states, 5 runs (90 to 96 atoms): 38 to 9,352 s each on 16 vCPUs (AMD EPYC, Intel Xeon).", "r²SCAN+rVV10 single point on a slab in our DFT code, with a search for lower electronic states, 2 runs (90 to 96 atoms): 334 to 534 s each on 16 vCPUs (Intel Xeon).", "optB88-vdW single point on a slab in our DFT code, with a search for lower electronic states, 2 runs (90 to 96 atoms): 889 to 1,875 s each on 16 vCPUs (AMD EPYC).", "RPBE single point on a slab in our DFT code, with a search for lower electronic states, 2 runs (90 to 96 atoms): 971 to 1,175 s each on 16 vCPUs (AMD EPYC).", "searches for saddles and their ends with a learned potential, and not DFT (96 atoms): 30 s on one shared H100.", "rev-vdW-DF2 force constants of an adsorbate by finite differences in our DFT code (96 atoms): 2,278 s on 16 vCPUs (Intel Xeon)."]}